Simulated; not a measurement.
{"formula": "CaZrSi2O7", "space_group": "C2", "property": "surface energy and band edges", "of": {"face": "(1 3 2)", "terminations": ["half a plane of O, with CaO at 1.14 Å beneath it as cut", "O, with O at 0.11 Å, half a plane of O at 1.11 Å and ZrSi at 1.26 Å beneath it as cut"]}, "method": {"name": "r²SCAN on a slab", "program": "dft"}, "notes": ["The cut isn't flat, but goes round some atoms.", "The slab's two sides differ, so its energy and stress are their means, and any pair of numbers is in the order of the terminations.", "The slab is bare and stoichiometric. A learned potential (PET-OMat) chose its cut and starting positions, from which r²SCAN relaxed it, with its middle held.", "The remaining notes are on the crystal's structure and ground state.", "The gap in r²SCAN is typically 20 to 30% too narrow, by our tests."], "caution": "Some of these results are doubtful; see the notes after them.", "structure": {"cell": {"a": 6.855, "b": 8.675, "c": 4.69, "beta": 101.52}, "sites": [["Ca", "2a", 0, 0, 0], ["Zr", "2a", 0, 0.6084, 0], ["Si", "4c", 0.2132, 0.2858, 0.4186], ["O", "2b", 0, 0.2338, 0.5], ["O", "4c", 0.1247, 0.7929, 0.2802], ["O", "4c", 0.1909, 0.4469, 0.2366], ["O", "4c", 0.235, 0.6464, 0.7872]], "relaxed_in": "r²SCAN", "starting_structure": "a measured one from the Crystallography Open Database", "slab": {"atoms": 110, "thickness_A": 16.7, "surface_cell": {"a": 7.68, "b": 11.16, "gamma": 72.3}}}, "values": {"mean_surface_energy_J_per_m2": null, "ionisation_energy_eV": null, "electron_affinity_eV": null}, "ground_state": {"method": "r²SCAN", "program": "dft", "energy_above_hull_meV_per_atom": 9, "magnetic_order": "none"}, "notes_on_the_results": {"notes": ["More than 3.5 Å below the face, neighbouring atoms move 0.7 Å against each other as the slab relaxes, so it may no longer be a piece of this crystal. So its figures are unreliable, and none is given as a value.", "The cut breaks 7.3 Ca–O (2.28 to 2.62 Å) and 7.3 Zr–O (2.08 to 2.14 Å) bonds per nm², besides 2.4 Ca–O (3.10 Å) contacts, for the two new faces together."], "on_the_method": {"known_error": "None applies, since it gives no value."}}, "run_times": {"this_property": ["The learned potential PET-OMat, first guess at the structure, which DFT may not use (11 atoms): 10 s on 4 vCPUs (AMD EPYC).", "The learned potential PET-OMat, screening and relaxations of candidate slabs, 6 runs (at most 128 atoms): from 1.8 min (1 face) to 14 min (14 faces) on 16 vCPUs, summing to 24 min.", "r²SCAN single point, 20 runs: from 10 s (66 atoms, 4 k-points, cell with vacuum) to 5.5 min (110 atoms, 40 k-points, cell with vacuum) on 16 vCPUs, summing to 24 min.", "r²SCAN single point, 3 runs: from 11 s (11 atoms, 90 k-points) to 26 s (22 atoms, 54 k-points) on 4 vCPUs (Intel Xeon), summing to 52 s.", "r²SCAN single point, 3 runs: from 14 s (11 atoms, 90 k-points) to 26 s (22 atoms, 60 k-points) on 4 vCPUs (Intel Xeon), summing to 55 s.", "r²SCAN relaxation in a fixed cell, 4 runs (6 k-points, cell with vacuum): from 34 s (66 atoms, 7 steps) to 2.5 min (110 atoms, 8 steps) on 16 vCPUs (Intel Xeon), summing to 5.8 min.", "r²SCAN single point with band energies, 2 runs (110 atoms, cell with vacuum): 2.9 min (9 k-points, bands at 16 k-points) and 5.0 min (6 k-points, bands at 17 k-points) on 16 vCPUs (Intel Xeon).", "r²SCAN single point with band energies, 2 runs (11 atoms, bands at 1 k-point): 10 s (36 k-points) and 11 s (54 k-points) on 4 vCPUs (Intel Xeon).", "HSE06 single point with band energies (11 atoms, 36 k-points, bands at 3 k-points): 7 s on 16 vCPUs (AMD EPYC).", "HSE06 single point (66 atoms, 4 k-points, cell with vacuum): 61 s on 16 vCPUs (AMD EPYC).", "Together these used 17 vCPU-hours.", "These runs were for 6 cuts of its faces together."]}}